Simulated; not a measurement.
{"formula": "Ba2Ru2Ge2C", "space_group": "C2/m", "property": "Mössbauer parameters", "of": {"nucleus": "99Ru"}, "method": {"name": "r²SCAN", "program": "dft", "known_error": "In our tests its isomer shifts missed 11 measured ones by 0.06 mm/s on average, of a range of 1.9."}, "notes": ["The parameters are for atoms at rest. Velocities are for the γ ray of 89.4 keV. The coupling is eQVzz, for the excited level's tabulated quadrupole moment Q of +231 mb (Stone, IAEA, INDC(NDS)-0833, 2021).", "The isomer shift is against Ru metal, from the density at the nucleus by a straight line that is fitted to the measured shifts of 11 sites. Four of those are complex ions, which we calculated in salts of our own choice. We haven't compared this nucleus's calculated couplings with measured ones.", "Where the asymmetry is near 1, the signs and Vzz's axis say little."], "structure": {"cell": {"a": 11.685, "b": 4.265, "c": 7.864, "beta": 124.65}, "sites": [["Ba", "4i", 0.4413, 0, 0.6838], ["Ru", "4i", 0.1797, 0, 0.0647], ["Ge", "4i", 0.2045, 0, 0.7737], ["C", "2a", 0, 0, 0]], "relaxed_in": "r²SCAN", "starting_structure": "a calculated one from the Alexandria database"}, "values": {"sites": {"Ru": {"isomer_shift_mm_per_s": -0.15, "quadrupole_coupling_mm_per_s": 0.3, "Vzz_1e21_V_per_m2": 3.87, "asymmetry": 0.86, "Vzz_axis": "at 37° to its shortest bond (to C)"}}}, "ground_state": {"method": "r²SCAN", "program": "dft", "energy_above_hull_meV_per_atom": 0, "magnetic_order": "none"}, "notes_on_the_results": {"notes": ["By Löwdin's projections, Ru's d orbitals hold 7.29 electrons, and dxy + dx²−y² − (dxz + dyz)/2 − dz² is +0.06, with z along the axis of Vzz. These counts move charge from anions to cations, so they compare only between sites with like neighbours, and to about 0.03 electron. A positive imbalance makes Vzz more positive, but uneven p orbitals, which aren't counted, often outweigh it."]}, "run_times": {"this_property": ["r²SCAN single point with electric field gradients, 2 runs (7 atoms): 15 s (1,120 k-points) and 28 s (2,700 k-points) on 16 vCPUs (AMD EPYC).", "r²SCAN single point (7 atoms, 648 k-points): 9 s on 16 vCPUs (AMD EPYC).", "Together these used 14 vCPU-minutes."]}}